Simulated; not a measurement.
{"formula": "Ca3PtGa3Ge2", "space_group": "P-62m", "property": "Bader charges", "method": {"name": "r²SCAN, with Bader's analysis of the density", "program": "our DFT code", "known_error": "In our tests on over 100 crystals, our DFT code's and VASP's mean charges of an element differed by 0.01 e in the median, and by about 0.3 e at most, in perchlorates, where our DFT code's match a calculation with all the electrons."}, "notes": ["A Bader charge is not an oxidation state: in a salt it's usually smaller, and in an alloy it also counts how the atoms share the space.", "Our own script averages the atoms' charges, and gives any maximum of the density on a bond between two like atoms of a non-metal or metalloid to those atoms.", "Electrons between the atoms, as in an electride, count as an atom's unless the density has a maximum there.", "The values leave out spin–orbit coupling."], "values": {"mean_charges_e": {"Ca": 1.35, "Pt": -1.56, "Ga": 0.07, "Ge": -1.35}, "mean_basin_volumes_Å3": {"Ca": 13.4, "Pt": 27.4, "Ga": 18.7, "Ge": 28.8}}, "structure": {"cell": {"a": 6.96, "c": 4.321}, "sites": [["Ca", "3f", 0.423, 0, 0], ["Pt", "1a", 0, 0, 0], ["Ga", "3g", 0.7667, 0, 0.5], ["Ge", "2d", "1/3", "2/3", 0.5]], "relaxed_in": "r²SCAN", "starting_structure": "a calculated one from the Alexandria database"}, "ground_state": {"method": "r²SCAN", "program": "our DFT code", "energy_above_hull_meV_per_atom": 0, "magnetic_order": "none"}, "run_times": {"this_property": ["Our DFT code, r²SCAN single point with Bader charges (9 atoms, 588 k-points): 30 s on 4 vCPUs (AMD EPYC)."]}}